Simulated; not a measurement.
{"formula": "RbPbPaS4", "space_group": "Imma", "property": "band gap", "method": {"name": "HSE06, without phonons or spin–orbit coupling, but for the values that name the coupling", "program": "dft", "known_error": "In our three tests on gaps that end in an empty f level, HSE06 without spin–orbit coupling lay 0 to 1.1 eV above the measured optical gap."}, "notes": ["The change that spin–orbit coupling makes to the gap is from HSE06 made self-consistent with it.", "Coordinates of k are in the reciprocal axes of the conventional cell.", "The remaining notes are on the crystal's structure and ground state.", "Few compounds of Pa have been made, so a missing competing phase is likelier than usual."], "caution": "The crystal's structure or ground state is in some doubt; see the notes after the results.", "structure": {"cell": {"a": 8.338, "b": 9.719, "c": 10.429}, "sites": [["Rb", "4e", 0, 0.25, 0.6944], ["Pb", "4a", 0, 0, 0], ["Pa", "4c", 0.25, 0.25, 0.25], ["S", "8h", 0, 0.0749, 0.2712], ["S", "8i", 0.2127, 0.25, 0.0049]], "relaxed_in": "r²SCAN+rVV10", "starting_structure": "a calculated one from the Alexandria database"}, "values": {"band_gap_eV": 2.04, "gap_type": "indirect", "valence_top_at": "zone-boundary point k = (0, 0, 1)", "conduction_bottom_at": "Γ", "least_direct_gap_eV": 2.2, "least_direct_gap_at": "zone-boundary point k = (0, 0, 1)", "band_gap_with_spin_orbit_eV": 1.78, "least_direct_gap_with_spin_orbit_eV": 1.97}, "ground_state": {"method": "r²SCAN+rVV10", "program": "dft", "energy_above_hull_meV_per_atom": 68, "band_gap_eV": 1.44, "band_gap_with_spin_orbit_eV": 1.12, "magnetic_order": "none"}, "notes_on_the_results": {"notes": ["The remaining notes are on the crystal's structure and ground state.", "The crystal's relaxation moved far from the starting structure."]}, "run_times": {"this_property": ["HSE06 single point with band energies (14 atoms, 45 k-points, bands at 5 k-points): 3.3 min on 16 vCPUs (Intel Xeon).", "HSE06 single point (14 atoms, 2×2×2 k-mesh): 40 s on 16 vCPUs (Intel Xeon).", "HSE06+SOC single point (14 atoms, 2×2×2 k-mesh): 5.2 min on 16 vCPUs (Intel Xeon).", "Together these used 2.4 vCPU-hours."]}}